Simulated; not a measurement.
{"material": "Ba(110) on NbB(010) (CrB structure)", "family": "metal films on borides", "design": {"metal": "Ba(110)", "substrate": "NbB(010)"}, "interface": "Ba(110) on NbB(010) (CrB structure)", "metal_structure": "bcc", "model": "A clean film on a clean face, at 0 K. It is strained to a common cell with at least six of its atoms to a layer, and never to a smaller one or a multiple of that, even where the two lattices match, so it usually meets the face at many different sites. The work of adhesion is the work to part them, or twice the metal's surface energy if that is less. The contact angle follows from it by the Young–Dupré equation.", "method": "r²SCAN+rVV10 with PAW at 450 eV, in the DFT code. The learned potential PET-MAD searched for the face's reconstruction and the film's placing, and DFT relaxed the lowest that it found, with the ceramic's lower half held and the film's outer layers rigid. There is no dipole correction. Each material's crystal and surface energy, and an insulator's band edges, were calculated once beforehand, and aren't among this design's timed runs.", "check_against_measurements": {"summary": "The work of adhesion was compared with published wetting, mostly read at second hand (Samsonov 1973, Passerone 2006 and 2007, and others). Nearly all is of liquid drops, whose works were divided by 0.78, the median ratio of the liquids' measured tensions to the calculated surface energies. On 18 pairs, changes were 1.21 J/m² off, against 1.36 for predicting none. All 18 were calculated to wet fully, though 13 were measured at over 90°, perhaps on oxidised faces. Each value is then twice the metal's surface energy, whatever the substrate. With one disputed pair, Cu on TiB₂, the method is no better than predicting no change. The height is unchecked. Those pairs are all on TiB₂, ZrB₂ and HfB₂, so the other borides are unchecked, as are films of Sb, Bi and compounds.", "properties": {"work of adhesion": {"bar": "missed, with an error in a change of 1.21 J/m² where at most 0.45 was allowed, and 55% of signs right where 80% were needed", "least_change_taken_as_resolved": "1.3 J/m²"}}}, "work_of_adhesion_J_per_m2": 0.8, "work_to_part_J_per_m2": 1.5, "work_to_part_before_sides_relax_J_per_m2": 1.58, "work_to_part_by_PET_MAD_J_per_m2": 1.25, "given_back_as_sides_relax_J_per_m2": {"film": 0.06, "ceramic": 0.03}, "contact_angle_degrees": 0, "metal_surface_energy_J_per_m2": 0.4, "ceramic_surface_energy_mean_of_both_faces_J_per_m2": 3.72, "first_layer_above_highest_ceramic_atom_angstrom": 2.77, "first_layer_to_nearest_ceramic_atom": {"Ba–Nb": {"least_angstrom": 2.95, "mean_angstrom": 3.22, "film_atoms": 6, "film_atoms_near_the_least": 5, "near_means_within_angstrom": 0.35}, "Ba–B": {"least_angstrom": 3.53, "mean_angstrom": 3.73, "film_atoms": 6, "film_atoms_near_the_least": 5, "near_means_within_angstrom": 0.35}}, "in_the_top_angstrom_of_a_cell_of_the_bare_face": "1 Nb and 1 B", "area_angstrom2": 104.2, "film_principal_strains": [0.0129, -0.034], "angle_as_laid_between_film_shortest_in_plane_bond_and_face_shortest_repeat_degrees": 7.4, "k_mesh": [4, 2, 1], "crystals": ["NbB is indexed in Cmcm, with a = 3.293 Å, b = 8.729 Å, c = 3.163 Å, as DFT relaxed it. It started from the Crystallography Open Database's entry 1511254, which PET-MAD relaxed first."], "structure_relaxed_by_PET_MAD": {"cell_angstrom": [[-3.293, 6.326, 0.0], [-13.172, -6.326, 0.0], [0.0, 0.0, 31.396]], "elements": ["Nb", "Nb", "Nb", "Nb", "Nb", "Nb", "Nb", "Nb", "Nb", "Nb", "B", "B", "B", "B", "B", "B", "B", "B", "B", "B", "B", "B", "B", "B", "B", "B", "B", "B", "B", "B", "Nb", "Nb", "Nb", "Nb", "Nb", "Nb", "Nb", "Nb", "Nb", "Nb", "Nb", "Nb", "Nb", "Nb", "Nb", "Nb", "Nb", "Nb", "Nb", "Nb", "B", "B", "B", "B", "B", "B", "B", "B", "B", "B", "B", "B", "B", "B", "B", "B", "B", "B", "B", "B", "Nb", "Nb", "Nb", "Nb", "Nb", "Nb", "Nb", "Nb", "Nb", "Nb", "Ba", "Ba", "Ba", "Ba", "Ba", "Ba", "Ba", "Ba", "Ba", "Ba", "Ba", "Ba", "Ba", "Ba", "Ba", "Ba", "Ba", "Ba", "Ba", "Ba", "Ba", "Ba", "Ba", "Ba"], "positions_angstrom": [[-6.586, -0.792, 5.5], [-9.879, -0.792, 5.5], [-13.172, -0.792, 5.5], [-13.172, -3.955, 5.5], [-3.293, 2.371, 5.5], [-6.586, 2.371, 5.5], [-9.879, 2.371, 5.5], [-9.879, -3.955, 5.5], [-3.293, 5.534, 5.5], [-3.293, -0.792, 5.5], [-8.233, -2.373, 6.255], [-11.526, -2.373, 6.255], [-14.819, -2.373, 6.255], [-1.647, 0.79, 6.255], [-4.94, 0.79, 6.255], [-8.233, 0.79, 6.255], [-11.526, 0.79, 6.255], [-14.819, 0.79, 6.255], [-4.94, 3.953, 6.255], [-8.233, 3.953, 6.255], [-8.232, -0.791, 7.205], [-11.526, -0.791, 7.205], [-14.818, -0.791, 7.205], [-1.646, 2.372, 7.205], [-4.939, 2.372, 7.205], [-8.232, 2.372, 7.205], [-11.526, 2.372, 7.205], [-11.526, -3.954, 7.205], [-4.939, 5.535, 7.205], [-4.939, -0.791, 7.205], [-6.586, -2.372, 7.985], [-9.879, -2.372, 7.985], [-13.172, -2.372, 7.985], [-13.172, -5.535, 7.985], [-3.293, 0.791, 7.985], [-6.586, 0.791, 7.985], [-9.879, 0.791, 7.985], [-13.172, 0.791, 7.985], [-3.293, 3.954, 7.985], [-6.586, 3.954, 7.985], [-8.232, -0.788, 9.813], [-11.533, -0.788, 9.814], [-14.815, -0.793, 9.834], [-1.638, 2.374, 9.836], [-4.942, 2.377, 9.834], [-8.224, 2.374, 9.813], [-8.234, -3.953, 9.814], [-11.534, -3.956, 9.82], [-1.649, -0.789, 9.832], [-4.93, -0.785, 9.818], [-6.574, -2.37, 10.576], [-9.89, -2.372, 10.578], [-13.157, -2.375, 10.63], [-13.171, -5.542, 10.636], [-3.288, 0.798, 10.634], [-6.581, 0.796, 10.609], [-9.88, 0.793, 10.589], [-13.176, 0.788, 10.613], [-3.292, 3.952, 10.62], [-6.595, 3.959, 10.627], [-6.58, -0.784, 11.536], [-9.89, -0.788, 11.542], [-13.143, -0.792, 11.587], [-13.149, -3.964, 11.605], [-3.29, 2.378, 11.569], [-6.613, 2.375, 11.594], [-9.866, 2.372, 11.541], [-9.883, -3.958, 11.539], [-3.293, 5.521, 11.576], [-3.31, -0.781, 11.595], [-8.229, -2.371, 12.27], [-11.48, -2.378, 12.364], [-14.785, -2.376, 12.354], [-1.636, 0.784, 12.388], [-4.953, 0.82, 12.358], [-8.244, 0.748, 12.324], [-11.51, 0.835, 12.33], [-14.806, 0.754, 12.37], [-4.967, 3.951, 12.354], [-8.27, 3.967, 12.357], [-8.218, -2.341, 15.126], [-12.535, -0.362, 15.163], [-12.894, -4.208, 15.153], [-16.455, -2.079, 15.097], [-16.786, -6.622, 15.178], [-7.194, 2.087, 15.14], [-6.049, -1.115, 18.753], [-9.92, 0.988, 18.691], [-10.508, -3.243, 18.732], [-14.37, -1.138, 18.845], [-14.862, -5.337, 18.814], [-18.645, -3.214, 18.843], [-8.279, -2.18, 22.354], [-12.12, -0.072, 22.354], [-12.669, -4.289, 22.354], [-16.511, -2.18, 22.354], [-17.06, -6.398, 22.354], [-7.73, 2.037, 22.354], [-6.083, -1.126, 25.896], [-9.925, 0.983, 25.896], [-10.474, -3.235, 25.896], [-14.316, -1.126, 25.896], [-14.865, -5.343, 25.896], [-18.707, -3.235, 25.896]]}, "structure_relaxed_by_DFT": {"cell_angstrom": [[-3.293, 6.326, 0.0], [-13.172, -6.326, 0.0], [0.0, 0.0, 31.396]], "elements": ["Nb", "Nb", "Nb", "Nb", "Nb", "Nb", "Nb", "Nb", "Nb", "Nb", "B", "B", "B", "B", "B", "B", "B", "B", "B", "B", "B", "B", "B", "B", "B", "B", "B", "B", "B", "B", "Nb", "Nb", "Nb", "Nb", "Nb", "Nb", "Nb", "Nb", "Nb", "Nb", "Nb", "Nb", "Nb", "Nb", "Nb", "Nb", "Nb", "Nb", "Nb", "Nb", "B", "B", "B", "B", "B", "B", "B", "B", "B", "B", "B", "B", "B", "B", "B", "B", "B", "B", "B", "B", "Nb", "Nb", "Nb", "Nb", "Nb", "Nb", "Nb", "Nb", "Nb", "Nb", "Ba", "Ba", "Ba", "Ba", "Ba", "Ba", "Ba", "Ba", "Ba", "Ba", "Ba", "Ba", "Ba", "Ba", "Ba", "Ba", "Ba", "Ba", "Ba", "Ba", "Ba", "Ba", "Ba", "Ba"], "positions_angstrom": [[-6.586, -0.792, 5.5], [-9.879, -0.792, 5.5], [-13.172, -0.792, 5.5], [-13.172, -3.955, 5.5], [-3.293, 2.371, 5.5], [-6.586, 2.371, 5.5], [-9.879, 2.371, 5.5], [-9.879, -3.955, 5.5], [-3.293, 5.534, 5.5], [-3.293, -0.792, 5.5], [-8.233, -2.373, 6.255], [-11.526, -2.373, 6.255], [-14.819, -2.373, 6.255], [-1.647, 0.79, 6.255], [-4.94, 0.79, 6.255], [-8.233, 0.79, 6.255], [-11.526, 0.79, 6.255], [-14.819, 0.79, 6.255], [-4.94, 3.953, 6.255], [-8.233, 3.953, 6.255], [-8.232, -0.791, 7.205], [-11.526, -0.791, 7.205], [-14.818, -0.791, 7.205], [-1.646, 2.372, 7.205], [-4.939, 2.372, 7.205], [-8.232, 2.372, 7.205], [-11.526, 2.372, 7.205], [-11.526, -3.954, 7.205], [-4.939, 5.535, 7.205], [-4.939, -0.791, 7.205], [-6.586, -2.372, 7.985], [-9.879, -2.372, 7.985], [-13.172, -2.372, 7.985], [-13.172, -5.535, 7.985], [-3.293, 0.791, 7.985], [-6.586, 0.791, 7.985], [-9.879, 0.791, 7.985], [-13.172, 0.791, 7.985], [-3.293, 3.954, 7.985], [-6.586, 3.954, 7.985], [-8.236, -0.788, 9.836], [-11.528, -0.792, 9.864], [-14.808, -0.798, 9.895], [-1.638, 2.372, 9.891], [-4.952, 2.379, 9.892], [-8.231, 2.375, 9.864], [-8.23, -3.956, 9.835], [-11.529, -3.961, 9.87], [-1.654, -0.792, 9.891], [-4.937, -0.782, 9.869], [-6.593, -2.367, 10.584], [-9.874, -2.375, 10.584], [-13.146, -2.377, 10.679], [-13.164, -5.541, 10.662], [-3.301, 0.796, 10.657], [-6.605, 0.798, 10.632], [-9.879, 0.791, 10.584], [-13.154, 0.785, 10.632], [-3.293, 3.953, 10.661], [-6.612, 3.96, 10.678], [-6.603, -0.779, 11.534], [-9.885, -0.792, 11.53], [-13.118, -0.792, 11.633], [-13.14, -3.965, 11.644], [-3.298, 2.38, 11.607], [-6.64, 2.378, 11.634], [-9.872, 2.376, 11.528], [-9.866, -3.964, 11.532], [-3.288, 5.525, 11.616], [-3.323, -0.777, 11.642], [-8.234, -2.375, 12.281], [-11.448, -2.396, 12.37], [-14.772, -2.383, 12.388], [-1.645, 0.788, 12.368], [-4.983, 0.799, 12.363], [-8.283, 0.739, 12.342], [-11.473, 0.852, 12.342], [-14.778, 0.782, 12.366], [-4.987, 3.966, 12.388], [-8.311, 3.984, 12.368], [-8.246, -2.304, 15.228], [-12.492, -0.401, 15.166], [-12.843, -4.343, 15.155], [-16.454, -2.278, 15.099], [-16.743, -6.604, 15.13], [-7.243, 2.076, 15.155], [-6.013, -1.14, 18.81], [-9.911, 0.956, 18.666], [-10.52, -3.261, 18.823], [-14.352, -1.165, 18.903], [-14.856, -5.36, 18.844], [-18.656, -3.225, 18.888], [-8.273, -2.182, 22.413], [-12.115, -0.074, 22.413], [-12.664, -4.291, 22.413], [-16.506, -2.182, 22.413], [-17.055, -6.4, 22.413], [-7.724, 2.035, 22.413], [-6.078, -1.128, 25.955], [-9.92, 0.981, 25.955], [-10.468, -3.237, 25.955], [-14.31, -1.128, 25.955], [-14.859, -5.345, 25.955], [-18.701, -3.237, 25.955]]}, "work_of_adhesion_is_capped": "The calculated work to part is larger than the metal's own work of cohesion, so the work of adhesion is the latter. The work to part is the interface's, and a margin of under about 0.1 J/m² doesn't settle which would break first.", "run_times": ["search of a film's placings with PET-MAD (104 atoms): 67 s on 16 vCPUs (Intel Xeon).", "r²SCAN+rVV10 relaxation of a slab, 5 runs (24 to 104 atoms): 38 to 265 s each on 16 vCPUs (AMD EPYC, Intel Xeon)."]}